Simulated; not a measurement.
{"solid": "Cu15Si4", "about": "A crystal that was tested as a rival to conductors in their atomic layer deposition. It may be unstable, or no solid at these temperatures. It was relaxed from a database's structure, with no shaking. No other forms were searched, so this needn't be the lowest or the usual one.", "method": "Plane-wave PAW DFT, with no Hubbard U or spin–orbit coupling. rev-vdW-DF2 made the structures, and the other functionals are single points on those. Each energy had a search for lower electronic states, and is extrapolated to no smearing. optB88-vdW is close kin to rev-vdW-DF2, so their agreement shows little, and RPBE has no dispersion, which leaves layered and molecular crystals strained or unbound. Every functional's thermal terms come from rev-vdW-DF2's harmonic phonons (by phonopy), at a fixed volume, with no electronic, magnetic or configurational entropy. Melting, sublimation and other changes of phase are ignored.", "lab_check": "Against 26 measured enthalpies of formation of silicides and aluminides, the mean absolute error was 0.032 eV an atom (5.9% of the mean size) in rev-vdW-DF2, 0.046 (8.6%) in r²SCAN+rVV10, 0.049 (9.1%) in optB88-vdW and 0.026 (4.8%) in RPBE. In rev-vdW-DF2, 226 differences between them of over 0.1 eV an atom (0.29 on average) were 15% off, and 100% had the right sign. So rev-vdW-DF2 met our pass mark (0.07 eV an atom and 15%, with differences under 50% off and 85% right in sign). Other solids weren't checked.", "formation_in_eV_an_atom": {"from": "solid Cu and solid Si", "static_energy": {"rev-vdW-DF2": -0.053, "r²SCAN+rVV10": -0.088, "optB88-vdW": -0.011, "RPBE": -0.064}, "agreement_on_that": "The methods agree on the sign, and range over 0.08 eV an atom, or 143% of their mean.", "enthalpy_at_298_K": {"rev-vdW-DF2": -0.055, "r²SCAN+rVV10": -0.09, "optB88-vdW": -0.013, "RPBE": -0.066}, "free_energy_at_200_°C": {"rev-vdW-DF2": -0.071, "r²SCAN+rVV10": -0.106, "optB88-vdW": -0.029, "RPBE": -0.082}, "free_energy_at_300_°C": {"rev-vdW-DF2": -0.075, "r²SCAN+rVV10": -0.11, "optB88-vdW": -0.033, "RPBE": -0.086}, "free_energy_at_400_°C": {"rev-vdW-DF2": -0.079, "r²SCAN+rVV10": -0.113, "optB88-vdW": -0.036, "RPBE": -0.089}}, "in_rev-vdW-DF2": {"space_group": "I-43d (220)", "volume_in_Å³_an_atom": 11.99, "shortest_distances_in_Å": {"Cu–Cu": 2.483, "Cu–Si": 2.431}, "structure": {"cell": {"a_Å": 8.396, "b_Å": 8.396, "c_Å": 8.396, "alpha": 109.471, "beta": 109.471, "gamma": 109.471}, "fractional_positions": "Si 0.4116 0.4116 0.4116; Si 0.0000 0.5884 0.5000; Si 0.5000 0.0000 0.5884; Si 0.5884 0.5000 0.0000; Si 0.5000 0.0000 0.0884; Si 0.0884 0.5000 0.0000; Si 0.0000 0.0884 0.5000; Si 0.9116 0.9116 0.9116; Cu 0.3750 0.2500 0.6250; Cu 0.6250 0.3750 0.2500; Cu 0.8750 0.1250 0.7500; Cu 0.7500 0.8750 0.1250; Cu 0.2500 0.6250 0.3750; Cu 0.1250 0.7500 0.8750; Cu 0.2748 0.1239 0.0730; Cu 0.0509 0.9270 0.7018; Cu 0.4491 0.1510 0.8761; Cu 0.8761 0.4491 0.1510; Cu 0.7982 0.7252 0.3490; Cu 0.3490 0.7982 0.7252; Cu 0.9270 0.7018 0.0509; Cu 0.2982 0.8490 0.2252; Cu 0.4270 0.5509 0.2018; Cu 0.3761 0.6510 0.9491; Cu 0.8490 0.2252 0.2982; Cu 0.2018 0.4270 0.5509; Cu 0.6510 0.9491 0.3761; Cu 0.0730 0.2748 0.1239; Cu 0.1239 0.0730 0.2748; Cu 0.2252 0.2982 0.8490; Cu 0.5509 0.2018 0.4270; Cu 0.9491 0.3761 0.6510; Cu 0.7748 0.5730 0.6239; Cu 0.6239 0.7748 0.5730; Cu 0.5730 0.6239 0.7748; Cu 0.7252 0.3490 0.7982; Cu 0.7018 0.0509 0.9270; Cu 0.1510 0.8761 0.4491"}, "phonons": {"atoms_in_the_supercell": 38, "highest_in_cm⁻¹_with_no_LO–TO_splitting": 310, "zero_point_energy_in_eV_an_atom": 0.032, "entropy_at_298_K_in_J/K_a_mole_of_formula_units": 630.8}}, "run_times": ["rev-vdW-DF2 relaxation of a crystal (38 atoms): 19 s on 16 vCPUs (AMD EPYC).", "rev-vdW-DF2 single point, with a search for lower electronic states (38 atoms): 49 s on 16 vCPUs (AMD EPYC).", "r²SCAN+rVV10 single point, with a search for lower electronic states (38 atoms): 160 s on 16 vCPUs (AMD EPYC).", "optB88-vdW single point, with a search for lower electronic states (38 atoms): 65 s on 16 vCPUs (AMD EPYC).", "RPBE single point, with a search for lower electronic states (38 atoms): 39 s on 16 vCPUs (AMD EPYC).", "rev-vdW-DF2 forces for phonopy's finite displacements, in the DFT code (38 atoms): 92 s on 16 vCPUs (AMD EPYC)."]}